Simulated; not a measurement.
{"formula": "Ge0.938V0.062S", "space_group": "Pnma", "property": "random alloy", "of": {"alloy": "Ge1-xVxS", "x": 0.062}, "method": {"name": "r²SCAN+rVV10 on a special quasirandom cell of 64 atoms, at 0 K and without the entropy of mixing; the gap is HSE06's without spin–orbit coupling, from that cell's highest filled level to its lowest empty one", "program": "The DFT code, and icet 4.0 for the arrangement", "known_error": "In our tests on 44 magnetic insulators of 3d metals, HSE06 missed the measured gap, mostly an edge of absorption, by 0.7 eV on average, and was usually too wide."}, "notes": ["The gap is that of one small arrangement, whose outermost levels may lie on a few atoms, so it can differ in a larger cell.", "In our tests two codes' mixing energies differed by up to 1.3 meV per atom, which here would be 0.04 eV in the interaction parameter.", "The cell's spins were started in the antiferromagnetic order that was found for VS. No other start was tried, so a lower state may exist, and a real alloy's spins may be disordered. The mixing energy is taken from each end member's own lowest state, which for GeS has no moments.", "Without a U, r²SCAN's gap in a compound with moments on an open d shell can be several times too narrow, or missing.", "r²SCAN+rVV10 can choose the wrong magnetic order for an end member, or give one to a crystal that really has none.", "The cell holds only 2 V atoms, so it is a rough stand-in for a random alloy.", "The distances are means over each shared site's 3 nearest atoms."], "caution": "Some of these results are doubtful; see the notes after them.", "values": {"band_gap_eV": 1.73, "mixing_energy_meV_per_atom": 31.7, "interaction_parameter_eV_per_shared_site": 1.081, "formation_energy_eV_per_atom": -0.307, "net_spin_moment_μB_per_atom": 0.0, "mean_sizes_of_spin_moments_in_atomic_spheres_μB": {"V": 2.33}, "density_g_per_cm3": 4.15, "volume_Å3_per_atom": 20.69, "volume_above_vegards_law_percent": -0.1, "mean_nearest_neighbour_distances_Å": {"Ge–S": 2.43, "V–S": 2.47}}, "structure": {"cell": {"a": 10.586, "b": 3.603, "c": 4.341}, "sites": [[{"Ge": 0.938, "V": 0.062}, "4c", 0.1244, 0.25, 0.1225], ["S", "4c", 0.3477, 0.25, 0.9901]], "relaxed_in": "r²SCAN+rVV10", "starting_structure": "one between the relaxed GeS and VS, both begun in the structure of GeS, which is a measured one from the Crystallography Open Database"}, "ground_state": {"method": "r²SCAN+rVV10", "program": "dft", "energy_above_hull_meV_per_atom": 64}, "notes_on_the_results": {"notes": ["VS relaxes far from this structure, into space group Pmmn, and the mixing energy and Vegard's law are taken from that form.", "By a learned potential, VS would distort in this structure and gain 136 meV per atom. Its energy and volume leave that out, while the alloy's cell was free to distort, so the mixing energy may be too low, and the departure from Vegard's law may be the distortion's.", "Among measured and predicted phases the hull is of GeS2 (I-42d), Ge and V3S4 (C2/m), and lies 32 meV per atom below those end members.", "The search for the arrangement kept half of the V atoms on the sites of each direction of spin, as a random alloy has them on average.", "The structure is the supercell's average, in GeS's symmetry, and the atoms lie up to 0.42 Å from its sites. A learned potential took the relaxation's first steps, and DFT finished it.", "The formation energy is relative to diamond Ge, bcc V and orthorhombic S₈."]}, "run_times": {"this_property": ["r²SCAN+rVV10 single point (8 atoms, 60 k-points, spin-polarised): 9 s on 4 vCPUs (Intel Xeon 6975P-C).", "r²SCAN+rVV10 single point (64 atoms, 36 k-points, spin-polarised): 2.7 min on 16 vCPUs (Intel Xeon).", "r²SCAN+rVV10 relaxation, 2 runs (8 atoms): 16 s (60 k-points, 9 steps) and 24 s (240 k-points, 7 steps) on 4 vCPUs (Intel Xeon 6975P-C).", "r²SCAN+rVV10 relaxation (64 atoms, 18 k-points, spin-polarised, 4 steps): 4.9 min on 16 vCPUs (Intel Xeon).", "r²SCAN+rVV10 single point with band energies, 2 runs (8 atoms, 60 k-points): 5 s (bands at 14 k-points) and 10 s (bands at 100 k-points) on 4 vCPUs (Intel Xeon 6975P-C).", "r²SCAN+rVV10 single point with band energies, 2 runs (64 atoms, 36 k-points, spin-polarised): 13 min (bands at 52 k-points) and 19 min (bands at 68 k-points) on 16 vCPUs (Intel Xeon).", "The learned potential PET-OMat, first guess at the structure, which DFT may not use (8 atoms): 12 s on 4 vCPUs (AMD EPYC).", "r²SCAN+rVV10 single point, 30 runs (8 atoms): from 6 s (240 k-points, light settings) to 20 s (120 k-points, spin-polarised, light settings) on 4 vCPUs (AMD EPYC), summing to 6.5 min.", "r²SCAN+rVV10 single point, 38 runs (spin-polarised): from 6 s (8 atoms, 240 k-points, light settings) to 12 s (16 atoms, 135 k-points, light settings) on 16 vCPUs, summing to 5.3 min.", "r²SCAN+rVV10 relaxation, 31 runs (spin-polarised): from 7 s (8 atoms, 120 k-points, 2 steps) to 30 s (8 atoms, 672 k-points, 5 steps) on 16 vCPUs (AMD EPYC), summing to 7.9 min.", "r²SCAN+rVV10 single point with band energies, 3 runs (8 atoms, 320 k-points, spin-polarised): from 6 s (bands at 10 k-points) to 11 s (bands at 193 k-points) on 16 vCPUs (AMD EPYC), summing to 24 s.", "The learned potential PET-OMat, relaxations of the shaken end members, with the choice of their supercell (64 atoms): 2.2 min on 4 vCPUs (AMD EPYC).", "icet and the learned potential PET-OMat, search for a special quasirandom structure, and its relaxation to start DFT from, 2 runs (64 atoms): 88 s to 1.7 min each on 4 vCPUs (AMD EPYC).", "r²SCAN+rVV10 relaxation, unconverged (64 atoms, 18 k-points, spin-polarised, 6 steps): 5.5 min on 16 vCPUs (Intel Xeon).", "HSE06 single point with band energies (64 atoms, 8 k-points, bands at 3 k-points, spin-polarised): 26 min on 32 vCPUs (Intel Xeon).", "Together these used 31 vCPU-hours.", "Its runs, timed or not, include those on its pure end members."]}}